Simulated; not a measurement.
{"formula": "NiIrZnGa", "space_group": "F-43m", "property": "orbital make-up of the electronic states", "method": {"name": "r²SCAN, with Löwdin's projections of the states", "program": "our DFT code", "known_error": "In our tests on 61 crystals, our DFT code and VASP agreed within 0.05 eV on a centre and 1 point on a share nine times in ten, but another choice of orbitals often changes a share by 10 to 60% of itself, and typically moves a centre by 0.1 eV, or by 0.3 for an early metal's d and 0.7 for a metal's p."}, "notes": ["Our DFT code projects the states on free atoms' orbitals, made orthogonal by Löwdin's method, and our own script averages over energy, so counts and shares are approximate.", "A shell's centre is the mean energy of the middle 80% of its filled states, over all its element's atoms, and its marks are the means around their 10% and 90% points. Its count includes its share of the bonds, so a formally empty shell has one too.", "In our tests against measurement (in arXiv:1505.05245 and arXiv:2007.11150), r²SCAN put the d states of Zn and Cd 1.6 to 3.2 eV too high.", "Energies are from the Fermi level, and states are counted down to −12 eV, or −17 for Zn 3d, Ga 4s and Ga 4p. A shell may have gaps between its marks, so its centre is a mean and needn't be a level. Weight in a distant band can pull a mark far out, and the centre too.", "Densities of states are of both spins, and are converged to about 5%, except beside narrow peaks and in dips. Those at the Fermi level are averaged over about 0.1 eV, so beside a steep edge they take in its tail.", "The rest of the states lies in shells that aren't named, such as most elements' outer s, or in no orbital, as between the atoms. Most metals' empty p shells aren't projected on, so their neighbours' counts and shares take in part of that weight.", "These states are calculated without spin–orbit coupling, which would split Ir 5d."], "caution": "The crystal's structure or ground state is in some doubt; see the notes after the results.", "values": {"filled_shells": {"Ni 3d": {"electrons_per_atom": 9.0, "centre_eV": -2.03, "lower_mark_eV": -3.8, "upper_mark_eV": -1.1}, "Ir 5d": {"electrons_per_atom": 8.3, "centre_eV": -3.2, "lower_mark_eV": -6.1, "upper_mark_eV": -1.3}, "Zn 3d": {"electrons_per_atom": 9.9, "centre_eV": -7.71, "lower_mark_eV": -8.0, "upper_mark_eV": -6.6}, "Ga 4s": {"electrons_per_atom": 1.2, "centre_eV": -8.1, "lower_mark_eV": -10.3, "upper_mark_eV": -4.3}, "Ga 4p": {"electrons_per_atom": 2.6, "centre_eV": -4.78, "lower_mark_eV": -8.3, "upper_mark_eV": -1.7}}, "states_at_the_fermi_level_per_eV_per_atom": 0.45, "mean_states_per_eV_per_atom_in_ranges_from_the_fermi_level": {"−1.5 to 0 eV": 0.63, "−0.3 to 0 eV": 0.36, "0 to 0.3 eV": 0.46, "0 to 1.5 eV": 0.38}, "shares_at_the_fermi_level_percent": {"Ni 3d": 42, "Ir 5d": 28, "Ga 4p": 14, "Ga 4s": 2, "Zn 3d": 1, "the rest": 13}, "states_at_the_fermi_level_per_eV_per_atom_of_its_element": {"Ni 3d": 0.75, "Ir 5d": 0.5, "Zn 3d": 0.012, "Ga 4s": 0.034, "Ga 4p": 0.25}}, "structure": {"cell": {"a": 5.903}, "sites": [["Ni", "4a", 0, 0, 0], ["Ir", "4b", 0.5, 0.5, 0.5], ["Zn", "4c", 0.25, 0.25, 0.25], ["Ga", "4d", 0.75, 0.75, 0.75]], "relaxed_in": "r²SCAN", "starting_structure": "a calculated one from the Alexandria database"}, "ground_state": {"method": "r²SCAN", "program": "our DFT code", "energy_above_hull_meV_per_atom": 10, "magnetic_order": "ferromagnetic", "kind_of_order_is_decided_in_this_method": false}, "notes_on_the_results": {"notes": ["Within 1.5 eV of the Fermi level the density of states, per eV and atom and averaged over about 0.1 eV, is highest (2.25) at the lower end of that range. Within 1.5 eV of the Fermi level it is lowest (0.25) at −0.45 eV.", "The remaining notes are on the crystal's structure and ground state.", "The magnetic order is undecided, since the lowest states are too close to rank with confidence. DFT often gives a metal weak moments that the real one lacks, so this one's may not be real."]}, "run_times": {"this_property": ["Our DFT code, r²SCAN single point with density of states, 3 runs (4 atoms, 19×19×19 k-mesh for the density of states, spin-polarised): from 51 s (10×10×10 k-mesh) to 97 s (16×16×16 k-mesh) on 4 vCPUs (AMD EPYC), summing to 3.3 min."]}}